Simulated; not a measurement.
{"series": "Permittivity and gap: perovskite SrZrO₃ with 1 M for Zr and 1 Ta for Zr in 8 formula units, in the lowest arrangement found, stress-free", "what_changes": "M", "about": "These values are gathered from the members' own records, and the series may have further members that aren't given here. A pair of members is compared in the methods that have both. The methods disagree on it if two put it in opposite orders, each by more than any stated margin, and it's otherwise too close to tell if one is within that margin. Signs are counted likewise. A percentage is null where the mean size is within the margin. Agreement between methods doesn't show that they're right.", "quantities": [{"quantity": "1000 over the mean static permittivity", "methods_and_checks": ["DFT in VASP at 0 K, in small ordered cells, from structures that the learned potential PET-MAD proposed. Each functional has its own relaxations. A ferroelectric cell's permittivity is that of one frozen domain. So a dopant or strain that makes it more polar can lower it here, and yet raise it at room temperature, by bringing the Curie point nearer. No such permittivity has a check against measurements. Of the checks against measurements that bear on such cells, r²SCAN+rVV10 passed 2 and missed 1, as the members' records say. It missed the check of changes with doping and alloying. A doped cell is one arrangement in one shape of cell, either of which can decide the sign of a change."], "members": [{"member": "Al", "note": "As the cell repeats, its added Ta and Al atoms form endless rows of sites under 4 Å apart.", "r²SCAN+rVV10": 23.2, "PBEsol": 20.0, "LDA": 21.6}, {"member": "Ga", "note": "As the cell repeats, its added Ta and Ga atoms form endless rows of sites under 4 Å apart.", "r²SCAN+rVV10": 26.7, "PBEsol": 24.8, "LDA": 28.3}, {"member": "In", "note": "As the cell repeats, its added Ta and In atoms form endless rows of sites under 4 Å apart.", "r²SCAN+rVV10": 28.9, "PBEsol": 26.6, "LDA": 30.3}, {"member": "Sc", "note": "As the cell repeats, its added Ta and Sc atoms form endless rows of sites under 4 Å apart. Its own record lists a doubt.", "r²SCAN+rVV10": 27.9, "PBEsol": 25.8, "LDA": 29.3}, {"member": "Y", "note": "As the cell repeats, its added Ta and Y atoms form endless rows of sites under 4 Å apart.", "r²SCAN+rVV10": 25.4, "PBEsol": 23.0, "LDA": 27.1}], "agreement": {"margin": 0.4, "all methods": {"on_each_member's_sign": {"agree": 5, "disagree": 0}, "on_each_pair's_order": {"agree": 10, "disagree": 0}}, "PBEsol against r²SCAN+rVV10": {"on_each_member's_sign": {"agree": 5, "disagree": 0}, "on_each_pair's_order": {"agree": 10, "disagree": 0}, "mean_difference": -2.38, "mean_absolute_difference_as_percent_of_the_mean_size": 9.0, "mean_absolute_difference_in_changes_between_members_as_percent_of_their_mean_size": 20.9}, "LDA against r²SCAN+rVV10": {"on_each_member's_sign": {"agree": 5, "disagree": 0}, "on_each_pair's_order": {"agree": 10, "disagree": 0}, "mean_difference": 0.9, "mean_absolute_difference_as_percent_of_the_mean_size": 5.8, "mean_absolute_difference_in_changes_between_members_as_percent_of_their_mean_size": 48.9}}}, {"quantity": "the permittivity between fields of ±1 MV/cm along the most polarisable axis", "methods_and_checks": ["DFT in VASP at 0 K, in small ordered cells, from structures that the learned potential PET-MAD proposed. Each functional has its own relaxations. For such cells it has no check against measurements. A doped cell is one arrangement in one shape of cell, either of which can decide the sign of a change."], "members": [{"member": "Al", "note": "As the cell repeats, its added Ta and Al atoms form endless rows of sites under 4 Å apart.", "r²SCAN+rVV10": 47.5, "PBEsol": 54.0, "LDA": 48.5}, {"member": "Ga", "note": "As the cell repeats, its added Ta and Ga atoms form endless rows of sites under 4 Å apart.", "r²SCAN+rVV10": 42.7, "PBEsol": 44.4, "LDA": 38.8}, {"member": "In", "note": "As the cell repeats, its added Ta and In atoms form endless rows of sites under 4 Å apart.", "r²SCAN+rVV10": 36.8, "PBEsol": 41.1, "LDA": 35.8}, {"member": "Sc", "note": "As the cell repeats, its added Ta and Sc atoms form endless rows of sites under 4 Å apart. Its own record lists a doubt.", "r²SCAN+rVV10": 35.6, "PBEsol": 38.9, "LDA": 33.1}, {"member": "Y", "note": "As the cell repeats, its added Ta and Y atoms form endless rows of sites under 4 Å apart.", "r²SCAN+rVV10": 44.2, "PBEsol": 50.0, "LDA": 41.8}], "agreement": {"margin": 1.4, "all methods": {"on_each_member's_sign": {"agree": 5, "disagree": 0}, "on_each_pair's_order": {"agree": 9, "disagree": 0, "too_close_to_tell": 1}}, "PBEsol against r²SCAN+rVV10": {"on_each_member's_sign": {"agree": 5, "disagree": 0}, "on_each_pair's_order": {"agree": 9, "disagree": 0, "too_close_to_tell": 1}, "mean_difference": 4.32, "mean_absolute_difference_as_percent_of_the_mean_size": 10.4, "mean_absolute_difference_in_changes_between_members_as_percent_of_their_mean_size": 38.8}, "LDA against r²SCAN+rVV10": {"on_each_member's_sign": {"agree": 5, "disagree": 0}, "on_each_pair's_order": {"agree": 9, "disagree": 0, "too_close_to_tell": 1}, "mean_difference": -1.76, "mean_absolute_difference_as_percent_of_the_mean_size": 5.2, "mean_absolute_difference_in_changes_between_members_as_percent_of_their_mean_size": 36.2}}}, {"quantity": "the gap, in eV", "methods_and_checks": ["DFT in VASP at 0 K, in small ordered cells, from structures that the learned potential PET-MAD proposed. Each functional has its own relaxations, but for the hybrids and any G₀W₀, which are on the r²SCAN+rVV10 structures. Of the checks against measurements that bear on such cells, HSE06 passed 1 and missed none, as the members' records say. A doped cell is one arrangement in one shape of cell, either of which can decide the sign of a change."], "members": [{"member": "Al", "note": "As the cell repeats, its added Ta and Al atoms form endless rows of sites under 4 Å apart.", "r²SCAN+rVV10": 3.71, "PBEsol": 3.24, "LDA": 3.27, "HSE06": 4.76, "dielectric-dependent hybrid": 5.21}, {"member": "Ga", "note": "As the cell repeats, its added Ta and Ga atoms form endless rows of sites under 4 Å apart.", "r²SCAN+rVV10": 3.82, "PBEsol": 3.35, "LDA": 3.37, "HSE06": 4.87, "dielectric-dependent hybrid": 5.3}, {"member": "In", "note": "As the cell repeats, its added Ta and In atoms form endless rows of sites under 4 Å apart.", "r²SCAN+rVV10": 3.62, "PBEsol": 3.14, "LDA": 3.09, "HSE06": 4.65, "dielectric-dependent hybrid": 5.09}, {"member": "Sc", "note": "As the cell repeats, its added Ta and Sc atoms form endless rows of sites under 4 Å apart. Its own record lists a doubt.", "r²SCAN+rVV10": 3.84, "PBEsol": 3.31, "LDA": 3.29, "HSE06": 4.92, "dielectric-dependent hybrid": 5.34}, {"member": "Y", "note": "As the cell repeats, its added Ta and Y atoms form endless rows of sites under 4 Å apart.", "r²SCAN+rVV10": 3.65, "PBEsol": 3.13, "LDA": 3.09, "HSE06": 4.75, "dielectric-dependent hybrid": 5.19}], "agreement": {"margin": 0.02, "all methods": {"on_each_member's_sign": {"agree": 5, "disagree": 0}, "on_each_pair's_order": {"agree": 6, "disagree": 1, "too_close_to_tell": 3}}, "PBEsol against r²SCAN+rVV10": {"on_each_member's_sign": {"agree": 5, "disagree": 0}, "on_each_pair's_order": {"agree": 8, "disagree": 0, "too_close_to_tell": 2}, "mean_difference": -0.494, "mean_absolute_difference_as_percent_of_the_mean_size": 13.3, "mean_absolute_difference_in_changes_between_members_as_percent_of_their_mean_size": 27.9}, "LDA against r²SCAN+rVV10": {"on_each_member's_sign": {"agree": 5, "disagree": 0}, "on_each_pair's_order": {"agree": 7, "disagree": 0, "too_close_to_tell": 3}, "mean_difference": -0.506, "mean_absolute_difference_as_percent_of_the_mean_size": 13.6, "mean_absolute_difference_in_changes_between_members_as_percent_of_their_mean_size": 55.7}, "HSE06 against r²SCAN+rVV10": {"on_each_member's_sign": {"agree": 5, "disagree": 0}, "on_each_pair's_order": {"agree": 8, "disagree": 0, "too_close_to_tell": 2}, "mean_difference": 1.06, "mean_absolute_difference_as_percent_of_the_mean_size": 28.5, "mean_absolute_difference_in_changes_between_members_as_percent_of_their_mean_size": 27.9}, "dielectric-dependent hybrid against r²SCAN+rVV10": {"on_each_member's_sign": {"agree": 5, "disagree": 0}, "on_each_pair's_order": {"agree": 8, "disagree": 0, "too_close_to_tell": 2}, "mean_difference": 1.5, "mean_absolute_difference_as_percent_of_the_mean_size": 40.2, "mean_absolute_difference_in_changes_between_members_as_percent_of_their_mean_size": 26.2}}}]}